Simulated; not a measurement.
{"formula": "Mg2Ag2Ga3", "space_group": "C2/m", "property": "electric field gradients and quadrupole couplings", "method": {"name": "r²SCAN", "program": "dft", "known_error": "In our tests on 74 crystals, 83 quadrupole couplings of various elements lay typically 10% from the measured ones, and within 25% four times in five, though small ones can be far off."}, "notes": ["The gradients are for atoms at rest. Vzz is the tensor's principal value of largest size. A coupling is the size of eQVzz/h, for the isotope's tabulated quadrupole moment Q (Stone, IAEA, INDC(NDS)-0833, 2021). A site's number counts its element's sites in the structure's order."], "caution": "Some of these results are doubtful; see the notes after them.", "values": {"sites": {"Mg": {"Vzz_1e21_V_per_m2": -0.41, "asymmetry": 0.24, "isotope": "25Mg", "quadrupole_coupling_size_MHz": 1.99, "highest_NQR_line_MHz": 0.59}, "Ag": {"Vzz_1e21_V_per_m2": 4.53, "asymmetry": 0.16}, "Ga1": {"Vzz_1e21_V_per_m2": 6.78, "asymmetry": 0.74, "Vzz_axis": "at 84° to its shortest bond (to Ag)", "isotope": "69Ga", "quadrupole_coupling_size_MHz": 28.0, "highest_NQR_line_MHz": 15.2}, "Ga2": {"Vzz_1e21_V_per_m2": -2.67, "asymmetry": 0.24, "Vzz_axis": "at 85° to its shortest bond (to Ga)", "isotope": "69Ga", "quadrupole_coupling_size_MHz": 11.0, "highest_NQR_line_MHz": 5.57}}}, "structure": {"cell": {"a": 9.814, "b": 4.325, "c": 6.658, "beta": 114.16}, "sites": [["Mg", "4i", 0.3456, 0, 0.2204], ["Ag", "4i", 0.3631, 0, 0.7934], ["Ga", "2a", 0, 0, 0], ["Ga", "4i", 0.1107, 0, 0.4454]], "relaxed_in": "r²SCAN", "starting_structure": "a calculated one from the Alexandria database"}, "ground_state": {"method": "r²SCAN", "program": "dft", "energy_above_hull_meV_per_atom": 60, "magnetic_order": "none"}, "notes_on_the_results": {"notes": ["By Löwdin's projections, Ga1's p orbital along the axis of Vzz holds 0.96 electrons, and the two across it 0.97 each on average; Ga2's p orbital along the axis of Vzz holds 0.93 electrons, and the two across it 0.88 each on average. These counts move charge from anions to cations, so they compare only between sites with like neighbours, and to about 0.03 electron. In our tests an imbalance of under 0.2 electron followed the gradient poorly.", "At Mg and Ag, a coarser mesh of k-points may change the gradient by up to a quarter, or by 0.04 × 10²¹ V/m² where it is small."]}, "run_times": {"this_property": ["r²SCAN single point with electric field gradients, 2 runs (7 atoms): 19 s (1,470 k-points) and 31 s (3,159 k-points) on 16 vCPUs (AMD EPYC).", "r²SCAN single point (7 atoms, 784 k-points): 12 s on 16 vCPUs (AMD EPYC).", "Together these used 17 vCPU-minutes."]}}